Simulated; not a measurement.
{"formula": "NbIrGe", "space_group": "F-43m", "property": "infrared spectrum", "method": {"name": "r²SCAN, from the harmonic vibrations at Γ and the Born charges", "program": "dft", "known_error": "In our tests of r²SCAN on 200 measured infrared and Raman lines of 41 crystals, half of the frequencies were within 1.6% and nine in ten within 7%, soft ones worst, but no intensity was compared with a measurement."}, "notes": ["By symmetry, the optical modes are 2T2, seen in both Raman and infrared spectra.", "Only a few kinds of bond are examined in naming a mode's motion, so it may also stretch others.", "The lines are at their harmonic, transverse frequencies. Stability away from Γ wasn't calculated. Intensities are areas, averaged over directions and for a mole of the formula as it's written. A relative one has the largest as 100. Only the main shares of the kinetic energy are given.", "The values leave out spin–orbit coupling.", "The remaining notes are on the crystal's structure and ground state.", "In an intermetallic compound, boride, carbide or silicide of a transition metal, the gap in r²SCAN can be too wide as well as too narrow."], "values": {"infrared_active_lines": 2, "strongest_line_cm-1": 219, "its_intensity_km_per_mol": 1265, "total_intensity_km_per_mol": 1365, "highest_polar_longitudinal_frequency_cm-1": 265, "lines": [{"frequency_cm-1": 199, "symmetry": "T2", "relative_intensity": 8, "raman_active": true, "kinetic_energy": "Ge 80%", "motion": "stretches Ir–Ge"}, {"frequency_cm-1": 219, "symmetry": "T2", "relative_intensity": 100, "raman_active": true, "kinetic_energy": "Nb 66%, Ir 34%"}]}, "structure": {"cell": {"a": 5.987}, "sites": [["Nb", "4a", 0, 0, 0], ["Ir", "4c", 0.25, 0.25, 0.25], ["Ge", "4b", 0.5, 0.5, 0.5]], "relaxed_in": "r²SCAN", "starting_structure": "a calculated one from the Alexandria database"}, "ground_state": {"method": "r²SCAN", "program": "dft", "energy_above_hull_meV_per_atom": 0, "magnetic_order": "none"}, "notes_on_the_results": {"notes": ["The Born charges, as means over directions and each element's atoms, are 4.63 for Nb, −6.22 for Ir and 1.59 for Ge. A flat surface's strongest phonon polariton, at which the permittivity is −1, lies at 263 cm⁻¹."]}, "run_times": {"this_property": ["r²SCAN DFPT Γ-point phonons, permittivity and Born charges with their ground state (3 atoms, 432 k-points, further k-points of its own for the field's response): 38 s on 4 vCPUs (Intel Xeon)."]}}